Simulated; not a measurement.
{"formula": "Y5IrPd4", "space_group": "P4/mmm", "property": "relaxed structure and formation energy", "method": {"name": "r²SCAN", "program": "dft", "known_error": "On alloys and other crystals with few anions or none in our tests, it missed measured formation enthalpies by 0.05 eV per atom and volumes by 1.5% on average. Its competing phases and elements may have used any of our builds. Put on one zero, their energies agreed within 0.13 meV per atom in nine of ten, but about one magnetic run in fifty ended in another state."}, "notes": ["A learned potential took the relaxation's first steps, and DFT finished it. No distortion of lower symmetry was looked for, except any that an order of spins or orbitals brings, so the crystal may be unstable against one.", "The values with spin–orbit coupling rest on a further run, with no atom moved. All the others leave it out.", "The hull is built from a list of measured and predicted phases of these elements, in the same method. Most of those were relaxed by a learned potential and then loosely by DFT, which in a few left the potential's cell as it was.", "In our tests the cohesive energies of 22 transition metals missed by 0.4 eV per atom on average, and a compound carries its elements' errors in proportion.", "The states at the Fermi level are averaged over about 0.1 eV.", "A label such as Y1 counts that element's sites, in the structure's order.", "The formation energy is relative to hcp Y (ferromagnetic in r²SCAN, unlike the real metal; the moments lower that metal by about 40 meV per Y atom), fcc Ir and fcc Pd (ferromagnetic in r²SCAN, unlike the real metal; the moments lower that metal by about 10 meV per Pd atom).", "Our list of phases has no other structure of this formula, so none was compared."], "values": {"formation_energy_eV_per_atom": -0.892, "energy_above_hull_meV_per_atom": 30, "cohesive_energy_eV_per_atom": 5.3, "band_gap_eV": 0.0, "states_at_fermi_level_per_eV_per_atom": 0.55, "unenhanced_sommerfeld_coefficient_mJ_per_K2_per_mol_of_atoms": 1.3, "density_g_per_cm3": 8.35, "volume_Å3_per_atom": 21.12, "magnetic_order": "none", "formation_energy_with_spin_orbit_eV_per_atom": -0.884, "band_gap_with_spin_orbit_eV": 0.0, "states_at_fermi_level_with_spin_orbit_per_eV_per_atom": 0.55, "dimensions_of_bonding": 3, "is_polar": false, "nearest_neighbours_Å": {"Y–Ir": 2.97, "Y–Pd": 3.01}, "neighbours": {"Y1": "8 Pd at 3.02 Å and 6 Y (4 at 3.47 and 2 at 3.53 Å)", "Y2": "8 Pd (4 at 3.01 and 4 at 3.03 Å) and 6 Y (4 at 3.47, 1 at 3.53 and 1 at 3.55 Å)", "Y3": "4 Ir at 2.97 Å, 4 Pd at 3.06 Å and 6 Y (1 at 3.32, 4 at 3.47 and 1 at 3.55 Å)", "Ir": "8 Y at 2.97 Å, 4 Ir at 3.47 Å and 2 Pd at 3.48 Å", "Pd1": "8 Y (4 at 3.02 and 4 at 3.03 Å) and 6 Pd (4 at 3.47, 1 at 3.51 and 1 at 3.52 Å)", "Pd2": "8 Y (4 at 3.01 and 4 at 3.06 Å), 5 Pd (4 at 3.47 and 1 at 3.51 Å) and 1 Ir at 3.48 Å"}, "lowest_mixture_of_other_formulas": [{"formula": "YPd", "space_group": "Cmcm", "share_of_atoms": 0.6, "formation_energy_eV_per_atom": -0.921, "structure_is_from": "the Materials Project"}, {"formula": "Y2IrPd", "space_group": "Fm-3m", "share_of_atoms": 0.4, "formation_energy_eV_per_atom": -0.924, "structure_is_from": "the Materials Project"}], "energy_above_that_mixture_meV_per_atom": 30}, "structure": {"cell": {"a": 3.474, "c": 17.5}, "sites": [["Y", "1a", 0, 0, 0], ["Y", "2g", 0, 0, 0.2019], ["Y", "2g", 0, 0, 0.405], ["Ir", "1d", 0.5, 0.5, 0.5], ["Pd", "2h", 0.5, 0.5, 0.1007], ["Pd", "2h", 0.5, 0.5, 0.301]], "relaxed_in": "r²SCAN", "before_relaxation": {"source": "a calculated one from the Alexandria database", "space_group": "P4/mmm", "cell": {"a": 3.474, "c": 17.829}, "sites": [["Y", "1a", 0, 0, 0], ["Y", "2g", 0, 0, 0.2022], ["Y", "2g", 0, 0, 0.4064], ["Ir", "1d", 0.5, 0.5, 0.5], ["Pd", "2h", 0.5, 0.5, 0.1007], ["Pd", "2h", 0.5, 0.5, 0.3009]]}}, "notes_on_the_results": {"notes": ["No lower state came from starting with parallel or opposed spins."]}, "run_times": {"relaxation_and_ground_state": ["The learned potential PET-MAD, first guess at the structure, which DFT may not use (10 atoms): 12 s on 4 vCPUs (AMD EPYC).", "r²SCAN single point, 9 runs: from 9 s (10 atoms, 196 k-points, light settings) to 36 s (20 atoms, 72 k-points, spin-polarised, light settings) on 4 vCPUs (AMD EPYC), summing to 2.8 min.", "r²SCAN single point, 3 runs (20 atoms, spin-polarised, light settings): from 11 s (81 k-points) to 18 s (72 k-points) on 16 vCPUs (AMD EPYC), summing to 45 s.", "r²SCAN relaxation (10 atoms, 256 k-points, 5 steps): 11 s on 16 vCPUs (AMD EPYC).", "r²SCAN single point with band energies (10 atoms, 256 k-points, bands at 130 k-points): 11 s on 16 vCPUs (AMD EPYC).", "r²SCAN single point with density of states (10 atoms, 98 k-points, 784-point k-mesh for the density of states): 25 s on 4 vCPUs (AMD EPYC).", "r²SCAN+SOC single point with density of states (10 atoms, 98 k-points, 784-point k-mesh for the density of states): 24 s on 16 vCPUs (AMD EPYC).", "Together these used 38 vCPU-minutes."]}}